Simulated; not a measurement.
{"step": "Cu(Cp)* → Cu* + (Cp)*", "abbreviations": {"Cp": "cyclopentadienyl, C5H5"}, "face": "Cu(111)", "about": "Part of a network of reactions for the thermal atomic layer deposition of Cu on itself. The slab was cut from the crystal at rev-vdW-DF2's lattice (a = 3.608 Å), and is 6.2 Å thick, with its lowest 50% of atoms held. In rev-vdW-DF2's tests of this slab with Cl, CO and an adatom, a finer k-mesh than the energies' moved an energy of adsorption by up to 0.02 eV (1.4%), a wider cell (where the site was the same) by 0.03 eV (2.2%), and more held layers by 0.04 eV (3.0%), where the percentages are of those energies' mean size.", "method": "Plane-wave PAW DFT in our DFT code. rev-vdW-DF2 made the structures and vibrations, from starts that learned potentials proposed, and r²SCAN+rVV10, optB88-vdW and RPBE are single points on those structures. optB88-vdW is close kin to rev-vdW-DF2, so their agreement shows little, and RPBE has no dispersion, so it binds large fragments too weakly. A star marks what is adsorbed. Each fragment is alone in its cell on a clean face, where a film that grows is crowded and rough. Energies are electronic, with no zero-point energy unless they say so. The slab is Cu64, with its lowest 32 atoms held, in a cell of 0.90 nm² by 22.5 Å, with a dipole correction. Its k-mesh is 2×2 shifted for structures and 4×4 shifted for energies, which are extrapolated from a Gaussian smearing of 0.2 eV. Each energy had a search for lower electronic states. rev-vdW-DF2's also tested for a magnet, and the other methods have spin only where it found one. Wavenumbers are with the slab held still, so by the reduced mass the stretch of a bond to one of its atoms is too low, by up to about half where that atom is much the lighter. Reactants and products are each at their lowest found, and apart, from runs that aren't among those timed here. Atoms count as bonded within 1.22 times the sum of their covalent radii plus 0.1 Å, and hollows of different stacking aren't told apart.", "search": "The learned potential PET-MAD began 32 scans, and refined the lowest, which it also tried at 24 other places. Another learned potential climbed from 32 copies of the lowest tops. DFT tried 2 of the lowest paths, and a lower one may exist. Moves between sites and conformers are taken to be faster than the step. One calculator jumped between all these structures, which is the likely cause of any warning on its trajectory's energy.", "known_errors": ["Against 15 barriers of small molecules on Ru, Rh, Ir and NiAl, derived from measurements (three are those of functionals that match molecular beams, one of them RPBE), the mean absolute error was 0.41 eV (46% of the mean size) in rev-vdW-DF2, 0.50 (55%) in r²SCAN+rVV10, 0.35 (39%) in optB88-vdW and 0.16 (18%) in RPBE. On average rev-vdW-DF2 put the 7 from the gas 0.56 eV (77%) too low, the 5 splittings on the surface 0.29 eV (31%) too low and the 3 recombinations 0.28 eV (22%) too high. In rev-vdW-DF2, 29 differences between them of over 0.2 eV (0.87 on average) were 58% off, and 86% had the right sign. So rev-vdW-DF2 missed our pass mark (0.2 eV and 25%, with differences under 50% off and 85% right in sign). RPBE met it. Trends between faces are barely tested. No measured case had a halogen, a precursor or a large ligand, or was on Mo or a silicide.", "In all 26 whole reactions that were checked against tabulated enthalpies (of metal halides, carbonyls and RuO₄), all four methods put the way from the gaseous precursor to the film too far uphill, by a mean 1.6 to 1.9 eV a molecule (47% to 57% of the mean size). Their spread doesn't show this error, and how it's shared among the steps is unknown.", "A random 162 steps were searched again on PET-MAD alone, about three times as hard and from another seed. In rev-vdW-DF2 its top was over 0.1 eV lower (about 14% of a typical barrier) in 24, and that much higher in 11. Only 10 of the lower ones were converged saddles that lead to the products, and those were at most 0.5 eV lower.", "As a test of the program alone, VASP made r²SCAN+rVV10 single points on the same structures for 1099 steps of smaller fragments without spin. Its barriers differed from our DFT code's by a mean 0.004 eV (0.6% of their mean size), and by at most 0.03."], "outcome": "The top is a saddle that was converged on DFT's forces, with a negative curvature along its mode. DFT relaxations from its two sides gave the structures before and after it. Those could stop at 0.05 eV/Å, so either may be a shelf and no true minimum.", "top_above_the_reactants_eV": {"rev-vdW-DF2": 0.52, "r²SCAN+rVV10": 0.5, "optB88-vdW": 0.52, "RPBE": 1.09, "range": "0.59 eV, 90% of their mean size (0.02 eV without RPBE)"}, "reaction_energy_eV": {"rev-vdW-DF2": 0.18, "r²SCAN+rVV10": 0.16, "optB88-vdW": 0.21, "RPBE": 0.76, "range": "0.60 eV, 183% of their mean size (0.05 eV without RPBE)", "signs": "agree"}, "rates": {"about": "By transition-state theory, at kT/h over the highest in free energy of the top and the two sides, with no tunnelling, diffusion or count of equivalent paths. Where two fragments meet, a constant is per site, and is to be multiplied by both coverages. The adsorbate's atoms vibrate harmonically on a rigid slab, with imaginary modes and those under 50 cm⁻¹ raised to that, which understates the entropy of what is loosely bound.", "°C": [200, 300, 400], "forward": {"rev-vdW-DF2_zero_point_change_to_the_top_eV": -0.06, "rev-vdW-DF2_prefactor_over_the_top_at_300_°C_per_s": "1.8e+12", "log10_rate_constant_per_s": {"rev-vdW-DF2": [7.4, 8.2, 8.9], "r²SCAN+rVV10": [7.6, 8.4, 9.0], "optB88-vdW": [7.3, 8.2, 8.8], "RPBE": [1.2, 3.2, 4.6], "range": [6.4, 5.2, 4.4], "range_without_RPBE": [0.3, 0.2, 0.2]}}, "backward": {"rev-vdW-DF2_zero_point_change_to_the_top_eV": -0.03, "rev-vdW-DF2_prefactor_over_the_top_at_300_°C_per_s": "2.1e+12", "log10_rate_constant_per_s": {"rev-vdW-DF2": [9.0, 9.6, 10.0], "r²SCAN+rVV10": [9.0, 9.6, 10.0], "optB88-vdW": [9.3, 9.8, 10.2], "RPBE": [9.1, 9.6, 10.1], "range": [0.3, 0.2, 0.2], "range_without_RPBE": [0.3, 0.2, 0.2]}}}, "in_rev-vdW-DF2": {"apart": {"Cu(Cp)*": "Cu to 3 Cu", "Cu*": "Cu to 3 Cu", "(Cp)*": "C to 1 Cu (×3)"}, "along_the_path": {"before": {"eV_against_the_top_on_the_structures_mesh": -0.36, "parting_Cu1–C6_Å": 2.08, "bonded": "Cu to 3 Cu; C to 1 Cu"}, "top": {"eV_against_the_top_on_the_structures_mesh": 0.0, "parting_Cu1–C6_Å": 2.59, "bonded": "Cu to 3 Cu; C to 1 Cu (×2)"}, "after": {"eV_against_the_top_on_the_structures_mesh": -0.2, "parting_Cu1–C6_Å": 3.62, "bonded": "Cu to 3 Cu; C to 1 Cu (×4)"}}, "at_the_top": {"bonds_to_the_slab_Å": {"Cu1–Cu(s)": [2.35, 2.38, 2.39], "C2–Cu(s)": [2.18], "C10–Cu(s)": [2.38]}, "own_bonds_Å": {"C2–C4": 1.44, "C4–C6": 1.42, "C6–C8": 1.43, "C2–C10": 1.45, "C8–C10": 1.42}, "bader_charge_e": -0.26, "bader_charges_e": {"Cu1": 0.06, "C2": -0.14, "C4": -0.1, "C6": -0.09, "C8": -0.08, "C10": -0.11}, "work_function_eV": {"clean": 5.02, "with_it": 4.2}, "d_band_centre_of_the_bonded_atoms_when_clean_eV": -2.44, "largest_move_of_a_slab_atom_Å": 0.16, "wavenumbers_cm-1": "60i 58 71 74 98 128 176 187 220 568 572 667 721 743 783 796 825 852 957 972 1019 1034 1080 1216 1303 1317 1376 1386 2924 3068 3086 3119 3127", "structure_Å": "Cu1 0.00 0.00 1.78; C2 -3.33 -3.28 2.20; H3 -4.32 -3.70 2.40; C4 -3.00 -1.90 2.44; H5 -3.72 -1.11 2.65; C6 -1.60 -1.83 2.68; H7 -1.10 -0.97 3.16; C8 -1.04 -3.14 2.54; H9 -0.01 -3.41 2.75; C10 -2.10 -4.03 2.27; H11 -2.05 -5.12 2.35; Cu(s) 1.36 0.86 0.01; Cu(s) 0.09 -1.41 -0.09; Cu(s) -1.23 0.90 -0.04; Cu(s) -3.76 -3.55 0.08; Cu(s) -1.16 -3.63 0.13"}}, "run_times": ["a search for a fragment's poses with the learned potential PET-MAD (75 atoms): 549 s on 16 vCPUs (AMD EPYC).", "a search for a step's saddles with the learned potential PET-MAD (75 atoms): 1,910 s on 16 vCPUs (Intel Xeon).", "rev-vdW-DF2 search for a saddle and its ends in our DFT code, with the learned potential PET-MAD choosing the steps, 2 runs (75 atoms): 471 to 699 s each on 16 vCPUs (AMD EPYC).", "rev-vdW-DF2 relaxation of a slab in our DFT code (64 atoms): 33 s on 16 vCPUs (AMD EPYC).", "rev-vdW-DF2 single point on a slab in our DFT code, with a search for lower electronic states, 3 runs (64 to 75 atoms): 61 to 425 s each on 16 vCPUs (AMD EPYC, Intel Xeon).", "r²SCAN+rVV10 single point on a slab in our DFT code, with a search for lower electronic states, 2 runs (64 to 75 atoms): 156 to 236 s each on 16 vCPUs (AMD EPYC).", "optB88-vdW single point on a slab in our DFT code, with a search for lower electronic states, 2 runs (64 to 75 atoms): 51 to 131 s each on 16 vCPUs (AMD EPYC, Intel Xeon).", "RPBE single point on a slab in our DFT code, with a search for lower electronic states, 2 runs (64 to 75 atoms): 42 to 58 s each on 16 vCPUs (AMD EPYC, Intel Xeon).", "searches for saddles and their ends with a learned potential, and not DFT (75 atoms): 14 s on one shared H100.", "rev-vdW-DF2 force constants of an adsorbate by finite differences in our DFT code, 2 runs (75 atoms): 671 to 1,033 s each on 16 vCPUs (Intel Xeon)."]}